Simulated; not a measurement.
{"formula": "Y3Mg3C", "space_group": "Fd-3m", "property": "orbital make-up of the electronic states", "method": {"name": "r²SCAN, with Löwdin's projections of the states", "program": "our DFT code", "known_error": "In our tests on 61 crystals, our DFT code and VASP agreed within 0.05 eV on a centre and 1 point on a share nine times in ten, but another choice of orbitals often changes a share by 10 to 60% of itself, and typically moves a centre by 0.1 eV, or by 0.3 for an early metal's d and 0.7 for a metal's p."}, "notes": ["Our DFT code projects the states on free atoms' orbitals, made orthogonal by Löwdin's method, and our own script averages over energy, so counts and shares are approximate.", "A shell's centre is the mean energy of the middle 80% of its filled states, over all its element's atoms, and its marks are the means around their 10% and 90% points. Its count includes its share of the bonds, so a formally empty shell has one too.", "Energies are from the Fermi level, and states are counted down to −17 eV. A shell may have gaps between its marks, so its centre is a mean and needn't be a level. Weight in a distant band can pull a mark far out, and the centre too.", "Densities of states are of both spins, and are converged to about 5%, except beside narrow peaks and in dips. Those at the Fermi level are averaged over about 0.1 eV, so beside a steep edge they take in its tail.", "The rest of the states lies in shells that aren't named, such as most elements' outer s, or in no orbital, as between the atoms. Most metals' empty p shells aren't projected on, so their neighbours' counts and shares take in part of that weight.", "The d shell of Y is wide enough to take in part of the neighbours' states, so its weight in the filled states and at the Fermi level can be too high."], "structure": {"origin_choice": 2, "cell": {"a": 13.763}, "sites": [["Y", "48f", 0.4396, 0.125, 0.125], ["Mg", "16c", 0, 0, 0], ["Mg", "32e", 0.2043, 0.2043, 0.2043], ["C", "16d", 0.5, 0.5, 0.5]], "relaxed_in": "r²SCAN", "starting_structure": "a calculated one from the Alexandria database"}, "values": {"filled_shells": {"Y 4d": {"electrons_per_atom": 2.2, "centre_eV": -1.4, "lower_mark_eV": null, "upper_mark_eV": -0.2}, "C 2p": {"electrons_per_atom": 3.4, "centre_eV": -1.82, "lower_mark_eV": -3.0, "upper_mark_eV": -0.9}}, "states_at_the_fermi_level_per_eV_per_atom": 0.84, "mean_states_per_eV_per_atom_in_ranges_from_the_fermi_level": {"−1.5 to 0 eV": 0.71, "−0.3 to 0 eV": 0.9, "0 to 0.3 eV": 0.55, "0 to 1.5 eV": 0.64}, "shares_at_the_fermi_level_percent": {"Y 4d": 63, "C 2p": 3, "the rest": 35}, "states_at_the_fermi_level_per_eV_per_atom_of_its_element": {"Y 4d": 1.23, "C 2p": 0.16}}, "ground_state": {"method": "r²SCAN", "program": "our DFT code", "energy_above_hull_meV_per_atom": 12, "magnetic_order": "none"}, "notes_on_the_results": {"notes": ["Part of Y 4d lies far down, among the s bands, which pull its lower mark down to −4.6 eV, so that isn't given as a value.", "Within 1.5 eV of the Fermi level the density of states, per eV and atom and averaged over about 0.1 eV, is highest (1.22) at +1.10 eV. It stays above half of that from +0.88 to +1.33 eV. Within 1.5 eV of the Fermi level it is lowest (0.37) at +0.35 eV."]}, "run_times": {"this_property": ["Our DFT code, r²SCAN single point with density of states (28 atoms, 5×5×5 k-mesh, 9×9×9 k-mesh for the density of states): 27 s on 16 vCPUs (AMD EPYC)."]}}